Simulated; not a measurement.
{"formula": "YbHCl", "space_group": "P4/nmm", "property": "electronic permittivity and Born charges", "method": {"name": "HSE06 perturbation theory, with the ions held, on the structure from r²SCAN", "program": "dft", "known_error": "In our tests of HSE06 on 19 crystals without moments, the electronic permittivity was typically 2% from the measured one, and at worst 35% too low."}, "notes": ["The indices and the reflectance, at normal incidence, hold well below the gap and above the vibrations, and the polarisability is by Clausius and Mossotti's relation. A single permittivity is a mean over directions, and the single index and the reflectance follow from the mean electronic permittivity. The principal indices are listed lowest first, and the birefringence is their spread.", "Tensors have x along a and y in the plane of a and b, and a Born tensor is that of the atom at its site's listed position, with a row for each direction of the field.", "The structure's stability wasn't tested in HSE06.", "The remaining notes are on the crystal's structure and ground state.", "r²SCAN binds trivalent Yb too weakly, by about 0.6 eV for each Yb atom beyond its usual error, and divalent YbCl₂ by 0.4, in our tests against measurement.", "r²SCAN puts ytterbium's filled 4f states too high, so the real gap may be much wider than r²SCAN's.", "The ground state's two gaps alone don't show whether spin–orbit coupling has inverted the bands.", "With spin–orbit coupling a gap in r²SCAN is usually too narrow, unless the bands are inverted, so it needn't be nearer the real one than the gap without."], "caution": "Some of these results are doubtful; see the notes after them.", "structure": {"origin_choice": 2, "cell": {"a": 3.76, "c": 6.861}, "sites": [["Yb", "2c", 0.25, 0.25, 0.1918], ["H", "2a", 0.75, 0.25, 0], ["Cl", "2c", 0.25, 0.25, 0.651]], "relaxed_in": "r²SCAN", "starting_structure": "a calculated one from the Materials Project"}, "values": {"electronic_permittivity": 4.16, "refractive_index": 2.04, "principal_refractive_indices": [2.016, 2.05, 2.05], "birefringence": 0.034, "reflectance_below_the_gap": 0.117, "electronic_polarisability_Å3_per_formula_unit": 5.93, "electronic_permittivity_tensor": [[4.2, 0, 0], [0, 4.2, 0], [0, 0, 4.06]], "born_charges_e": [{"site": "Yb", "mean": 2.16, "tensor": [[2.18, 0, 0], [0, 2.18, 0], [0, 0, 2.11]]}, {"site": "H", "mean": -0.86, "tensor": [[-0.88, 0, 0], [0, -0.88, 0], [0, 0, -0.83]]}, {"site": "Cl", "mean": -1.3, "tensor": [[-1.31, 0, 0], [0, -1.31, 0], [0, 0, -1.28]]}]}, "ground_state": {"method": "r²SCAN", "program": "dft", "energy_above_hull_meV_per_atom": 0, "magnetic_order": "none"}, "notes_on_the_results": {"notes": ["Where the gap without exact exchange is narrow or closed, as it is here, HSE06's electronic permittivity can be far off.", "Spin–orbit coupling more than halves the gap in r²SCAN, so these values, which leave it out, may be far off."]}, "run_times": {"this_property": ["HSE06 single point (6 atoms, 72 k-points): 22 s on 16 vCPUs (AMD EPYC).", "HSE06 DFPT permittivity and Born charges with their ground state (6 atoms, 72 k-points): 3.1 min on 16 vCPUs (AMD EPYC).", "Together these used 56 vCPU-minutes."]}}